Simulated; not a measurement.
{"formula": "KTaBr6", "space_group": "F-43m", "property": "electric field gradients and quadrupole couplings", "method": {"name": "r²SCAN+rVV10", "program": "dft", "known_error": "In our tests on 74 crystals, 83 quadrupole couplings of various elements lay typically 10% from the measured ones, and within 25% four times in five, though small ones can be far off."}, "notes": ["The gradients are for atoms at rest. Vzz is the tensor's principal value of largest size. A coupling is the size of eQVzz/h, for the isotope's tabulated quadrupole moment Q (Stone, IAEA, INDC(NDS)-0833, 2021).", "Spin–orbit coupling is left out, which can move the gradients at and beside Ta. In our tests it moved some heavy elements' by next to nothing, and Bi's in Bi₂Se₃ by over half.", "The remaining notes are on the crystal's structure and ground state.", "The gap of a halide in r²SCAN+rVV10 is typically 25 to 35% too narrow, by our tests.", "With spin–orbit coupling a gap in r²SCAN+rVV10 is usually too narrow, so it needn't be nearer the real one than the gap without."], "caution": "The crystal's structure or ground state is in some doubt; see the notes after the results.", "values": {"sites": {"K": {"Vzz_1e21_V_per_m2": 0.0}, "Ta": {"Vzz_1e21_V_per_m2": 0.0}, "Br": {"Vzz_1e21_V_per_m2": 19.1, "asymmetry": 0.38, "Vzz_axis": "along ⟨100⟩ (towards a neighbouring Ta)", "isotope": "79Br", "quadrupole_coupling_size_MHz": 142, "highest_NQR_line_MHz": 72.9}}}, "structure": {"cell": {"a": 10.346}, "sites": [["K", "4a", 0, 0, 0], ["Ta", "4c", 0.25, 0.25, 0.25], ["Br", "24g", 0.0068, 0.25, 0.25]], "relaxed_in": "r²SCAN+rVV10", "starting_structure": "a calculated one, made by putting other elements into a structure from the Materials Project or the Crystallography Open Database and relaxing it with the learned potential PET-OMat"}, "ground_state": {"method": "r²SCAN+rVV10", "program": "dft", "energy_above_hull_meV_per_atom": 26, "magnetic_order": "none"}, "notes_on_the_results": {"notes": ["By Löwdin's projections, Br's p orbital along the axis of Vzz holds 1.66 electrons, and the two across it 1.84 each on average. These counts move charge from anions to cations, so they compare only between sites with like neighbours, and to about 0.03 electron. In our tests an imbalance of under 0.2 electron followed the gradient poorly.", "The remaining notes are on the crystal's structure and ground state.", "The crystal's relaxation began in space group R3m with 8 atoms in the primitive cell, and ended within 0.03 Å of the higher symmetry of space group F-43m.", "The crystal lies 26 meV per atom above another structure of this formula, one built by analogy with a form of KTaCl₆, in space group C2/c."]}, "run_times": {"this_property": ["r²SCAN+rVV10 single point with electric field gradients (8 atoms, 5×5×5 k-mesh): 24 s on 4 vCPUs (Intel Xeon).", "r²SCAN+rVV10 single point (8 atoms, 5×5×5 k-mesh): 38 s on 4 vCPUs (Intel Xeon).", "Together these used 4.1 vCPU-minutes."]}}